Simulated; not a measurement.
{"formula": "KH3Se2O6", "space_group": "Pbcn", "property": "relaxed structure and ground state", "method": {"name": "optB86b-vdW", "program": "VASP 6.6.1", "in_general": "The crystal is relaxed with density functional theory in VASP, a plane-wave PAW code, using optB86b-vdW, a nonlocal van der Waals functional, with spin. DFT starts from a learned potential's guess (PET-MAD or PET-OMat) where that lies near the starting structure, and from the starting structure too where the guess goes far. A few collinear magnetic orders are tried wherever a moment survives, and the relaxation keeps the starting symmetry unless such an order lowers it. All this is at 0 K, for perfectly ordered crystals, without zero-point energy, spin–orbit coupling or a Hubbard U. VASP gives the energies, forces and stresses, and our own optimiser moves the atoms and the cell, with the stress corrected for the finite cutoff.", "caveats": ["In the real crystal, the H of each of the shortest hydrogen bonds lies in one of two places at random. Here it lies midway between them."]}, "structure": {"cell": {"a": 15.986, "b": 6.163, "c": 6.304}, "sites": [["K", "4c", 0, 0.1828, 0.25], ["H", "4c", 0, 0.6183, 0.25], ["H", "8d", 0.1747, 0.0633, 0.5356], ["Se", "8d", 0.1513, 0.3185, 0.7995], ["O", "8d", 0.0644, 0.3925, 0.6454], ["O", "8d", 0.1113, 0.1068, 0.9362], ["O", "8d", 0.2113, 0.1851, 0.5975]], "relaxed_in": "optB86b-vdW", "starting_structure": "a calculated one from the Materials Project", "before_relaxation": {"space_group": "Pbcn", "cell": {"a": 16.252, "b": 6.403, "c": 6.478}, "sites": [["K", "4c", 0, 0.1886, 0.25], ["H", "4c", 0, 0.6233, 0.25], ["H", "8d", 0.172, 0.0585, 0.531], ["Se", "8d", 0.1502, 0.308, 0.7908], ["O", "8d", 0.0634, 0.3866, 0.6491], ["O", "8d", 0.1112, 0.1091, 0.9328], ["O", "8d", 0.2069, 0.1785, 0.5914]]}}, "values": {"volume_Å3_per_atom": 12.94, "density_g_per_cm3": 3.17, "formation_energy_eV_per_atom": -1.11, "band_gap_eV": 4.4, "least_direct_gap_eV": 4.4, "magnetic_order": "none"}, "notes_on_the_results": {"notes": ["Relaxed KH₃Se₂O₆: space group Pbcn, 48 atoms in the primitive cell, 12.94 Å³ per atom, 3.17 g/cm³", "Neighbours: K has 8 O at 2.70 to 2.99 Å. H1 has 2 O at 1.22 Å (174° apart). H2 has 1 O at 1.03 Å, and faces 1 O at 1.59 Å (O–H···O 174°). Se has 3 O (1 at 1.69, 1 at 1.76 and 1 at 1.79 Å) [SeO₃ trigonal pyramid]. O1 has 1 H at 1.22 Å, 1 Se at 1.76 Å and 2 K at 2.89 and 2.99 Å. O2 has 1 H at 1.59 Å on another atom, 1 Se at 1.69 Å and 2 K at 2.70 and 2.78 Å. O3 has 1 H at 1.03 Å and 1 Se at 1.79 Å. The shortest K–K distance is 3.87 Å.", "The strongest bonds, judged by their lengths, form layers, and the shortest contact between those is Se–O at 2.89 Å.", "Formation energy: −1.110 eV per atom, from bcc K (space group Im-3m), H₂ molecules, trigonal Se (space group P3_121) and O₂ molecules.", "Magnetism: no moments survive from a start with parallel spins.", "Band gap (optB86b-vdW): 4.40 eV, direct, at Γ."]}, "run_times": {"this_calculation": ["The learned potential PET-MAD, first guess at the structure, which DFT may not use (48 atoms): 16 s on 4 vCPUs (AMD EPYC).", "VASP, optB86b-vdW single point (48 atoms, 8 k-points, spin-polarised, light settings): 4.5 min on 32 vCPUs (AMD EPYC).", "The learned potential PET-OMat, finite-difference Hessian to precondition DFT's relaxation, 2 runs (48 atoms): 11 to 12 s each on 4 vCPUs (AMD EPYC).", "VASP, optB86b-vdW relaxation, 2 runs (48 atoms): 11 min (8 k-points, 6 steps) and 14 min (32 k-points, 3 steps) on 32 vCPUs (AMD EPYC).", "VASP, optB86b-vdW single point with band energies (48 atoms, 18 k-points, bands at 40 k-points): 9.2 min on 32 vCPUs (AMD EPYC).", "Together these used 21 vCPU-hours."]}}